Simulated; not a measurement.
{"formula": "HgCd3Se4", "space_group": "P-43m", "property": "point defect", "of": {"defect": "Se on Cd's site"}, "method": {"name": "HSE06 supercell at one k-point, with the atoms held where r²SCAN+rVV10 left them after a search in PBEsol, and corrected for its size", "program": "VASP 6.6.1, with our DFT code for the band gap and the permittivities, and pydefect 0.10.1 for the correction"}, "notes": ["Charges from +4 to −2 were calculated, in a supercell of 48 atoms whose images lie 10.6 Å apart. There, at one mean-value k-point, away from Γ, VASP relaxed 24 defect structures with PBEsol, and then, with r²SCAN+rVV10, the best at each charge that the defect held. A relaxation stops, often at its first step in the second functional, once it is predicted to gain under 4 meV more in the first or 8 meV in the second, and that gain is counted. One that runs out of steps may have up to 50 meV left. The size correction (after Kumagai and Oba) uses a static permittivity of 13.1.", "Only the nearest neighbours are listed, so longer bonds may be left out.", "The remaining notes are on the crystal's structure and ground state.", "Without spin–orbit coupling, a narrow gap in r²SCAN+rVV10 of a compound of Sb, Te, Hg or Tl can be too wide as well as too narrow.", "With spin–orbit coupling a gap in r²SCAN+rVV10 is usually too narrow, so it needn't be nearer the real one than the gap without."], "caution": "Some of these results are doubtful; see the notes after them.", "structure": {"cell": {"a": 6.112}, "sites": [["Hg", "1a", 0, 0, 0], ["Cd", "3c", 0, 0.5, 0.5], ["Se", "4e", 0.2516, 0.2516, 0.2516]], "relaxed_in": "r²SCAN+rVV10", "starting_structure": "a calculated one from the Alexandria database"}, "values": {"host_band_gap_eV": 1.07, "stable_charges": [2, 1, 0], "transition_levels": [{"charges": "+2/+1", "above_valence_band_eV": 0.27, "below_conduction_band_eV": 0.8}, {"charges": "+1/0", "above_valence_band_eV": 0.43, "below_conduction_band_eV": 0.64}]}, "ground_state": {"method": "r²SCAN+rVV10", "program": "our DFT code", "energy_above_hull_meV_per_atom": 9, "magnetic_order": "none"}, "notes_on_the_results": {"notes": ["VASP then ran HSE06 on five of the defect's structures and on the perfect cell, with the atoms held. Those are the states that were stable in r²SCAN or might become so, and the hybrid hasn't tested any other charge. The valence-band top is the perfect cell's highest level, moved by r²SCAN's step from its k-point to the true top, and the gap of 1.1 eV is HSE06's by our DFT code. These values leave out spin–orbit coupling, which narrows the ground state's gap by 0.11 eV.", "As the Fermi level rises through the gap, the defect's charge goes from +2 to +1, then 0. (+2/+1) lies 0.27 eV above the valence-band top and 0.80 eV below the conduction-band bottom. (+1/0) lies 0.43 eV above the valence-band top and 0.64 eV below the conduction-band bottom. No negative state was found to be stable in the gap (though the crossing (0/−1) lies only 0.47 eV inside the conduction band).", "Counting from the valence-band top, the study from r²SCAN+rVV10's energies, in the same gap, has (+2/+1) at 0.23 eV; (+1/0) at 0.40 eV.", "At a charge of +2, it has 4 Se at 2.57 to 2.60 Å, where Cd had 4 Se at 2.64 Å. At a charge of +1, with one unpaired electron and 76% of the atoms' spin on two Se, it has 4 Se at 2.56 to 3.08 Å, where Cd had 4 Se at 2.64 Å, and lies 0.5 Å off the site. At a charge of 0, it has 3 Se at 2.58 Å, where Cd had 4 Se at 2.64 Å (of which 1 Se is now 3.43 Å away), and lies 1.0 Å off the site.", "That near the valence-band top, and at so high a charge, (+2/+1) may not lie in the gap at all, given the error of the correction for the cell's size.", "The charge +1 is stable by only 0.08 eV, which is within this method's error, so it may not be stable at all."], "on_the_method": {"known_error": "This sort of defect wasn't checked systematically, but donors' levels deeper than 0.1 eV were 0.3 eV from measured ones on average, and anion vacancies' 0.5 eV."}}, "run_times": {"this_property": ["Our DFT code, r²SCAN single point, 2 runs (8 atoms): 7 s (54 k-points) and 10 s (256 k-points) on 4 vCPUs (AMD EPYC).", "Our DFT code, r²SCAN single point with band energies, 2 runs (8 atoms, 5×5×5 k-mesh): 6 s (bands at 2 k-points) and 14 s (bands at 36 k-points) on 4 vCPUs (AMD EPYC).", "Our DFT code, HSE06 single point (8 atoms, 5×5×5 k-mesh): 26 s on 16 vCPUs (AMD EPYC).", "Our DFT code, r²SCAN single point with band energies (8 atoms, 5×5×5 k-mesh, bands at 4 k-points): 6 s on 4 vCPUs (Intel Xeon 6975P-C).", "Our DFT code, r²SCAN DFPT Γ-point phonons, permittivity and Born charges with their ground state (8 atoms, 256 k-points, further k-points of its own for the field's response): 2.3 min on 4 vCPUs (AMD EPYC 9R45).", "pydefect, finite-size charge corrections, 27 runs: 2 to 5 s each on 4 vCPUs, summing to 83 s.", "Its runs, timed or not, include those on the perfect crystal, and the semilocal search for the defect's structures."]}}